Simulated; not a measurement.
{"formula": "Sc3HfNi4", "space_group": "I4/mmm", "property": "Bader charges", "method": {"name": "r²SCAN, with Bader's analysis of the density", "program": "our DFT code", "known_error": "In our tests on over 100 crystals, our DFT code's and VASP's mean charges of an element differed by 0.01 e in the median, and by about 0.3 e at most, in perchlorates, where our DFT code's match a calculation with all the electrons."}, "notes": ["A Bader charge is not an oxidation state: in a salt it's usually smaller, and in an alloy it also counts how the atoms share the space.", "Our own script averages the atoms' charges, and gives any maximum of the density on a bond between two like atoms of a non-metal or metalloid to those atoms.", "Electrons between the atoms, as in an electride, count as an atom's unless the density has a maximum there.", "The values leave out spin–orbit coupling."], "values": {"mean_charges_e": {"Sc": 1.5, "Hf": 1.38, "Ni": -1.47}, "mean_basin_volumes_Å3": {"Sc": 10.8, "Hf": 14.5, "Ni": 19.6}}, "structure": {"cell": {"a": 4.456, "c": 12.627}, "sites": [["Sc", "2a", 0, 0, 0], ["Sc", "4e", 0, 0, 0.2491], ["Hf", "2b", 0, 0, 0.5], ["Ni", "8g", 0, 0.5, 0.1204]], "relaxed_in": "r²SCAN", "starting_structure": "a calculated one from the Alexandria database"}, "ground_state": {"method": "r²SCAN", "program": "our DFT code", "energy_above_hull_meV_per_atom": 19, "magnetic_order": "none"}, "run_times": {"this_property": ["Our DFT code, r²SCAN single point with Bader charges (8 atoms, 800 k-points): 24 s on 4 vCPUs (AMD EPYC)."]}}